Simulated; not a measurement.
{"formula": "CsZn2SbBr8", "space_group": "R-3", "property": "band gap", "method": {"name": "HSE06, without phonons or spin–orbit coupling, but for the values that name the coupling", "program": "dft", "known_error": "In our tests on 31 oxides and halides of Zn, Cd, Ga, In, Ge, Sn or Sb, HSE06's gap was nearly always narrower than the measured one, by 0.55 eV on average."}, "notes": ["HSE06's band edges were sought on its k-mesh, at points where the ground state's bands lie at or near their edges, and where its own levels pointed to a narrower gap. So a place that symmetry doesn't fix is usually taken from those bands, and is only rough.", "The change that spin–orbit coupling makes to the gap is from HSE06 made self-consistent with it.", "Coordinates of k are in the reciprocal axes of the conventional cell."], "caution": "The crystal's structure or ground state is in some doubt; see the notes after the results.", "structure": {"cell": {"a": 6.726, "c": 29.121}, "sites": [["Cs", "3a", 0, 0, 0], ["Zn", "6c", 0, 0, 0.2514], ["Sb", "3b", 0, 0, 0.5], ["Br", "6c", 0, 0, 0.3312], ["Br", "18f", -0.0006, 0.3174, 0.1109]], "relaxed_in": "r²SCAN+rVV10", "starting_structure": "a calculated one from the Alexandria database"}, "values": {"band_gap_eV": 3.5, "gap_type": "indirect", "valence_top_at": "near k = (0, 0.25, 0.5)", "conduction_bottom_at": "zone-boundary point k = (0, 0, 1.5)", "least_direct_gap_eV": 3.64, "least_direct_gap_at": "zone-boundary point k = (0, 0, 1.5)", "band_gap_with_spin_orbit_eV": 3.29, "gap_type_with_spin_orbit": "indirect, but nearly direct", "least_direct_gap_with_spin_orbit_eV": 3.31}, "ground_state": {"method": "r²SCAN+rVV10", "program": "dft", "energy_above_hull_meV_per_atom": 41, "band_gap_eV": 2.93, "band_gap_with_spin_orbit_eV": 2.69, "magnetic_order": "none"}, "notes_on_the_results": {"notes": ["The remaining notes are on the crystal's structure and ground state.", "The crystal's relaxation moved far from the starting structure."]}, "run_times": {"this_property": ["HSE06 single point with band energies, 2 runs (12 atoms, bands at 2 k-points): 21 s (16 k-points) and 32 s (32 k-points) on 16 vCPUs (Intel Xeon).", "HSE06+SOC single point with band energies (12 atoms, 16 k-points, bands at 2 k-points): 3.3 min on 16 vCPUs (Intel Xeon).", "Together these used 67 vCPU-minutes."]}}